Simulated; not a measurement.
{"formula": "CsUVCl6", "space_group": "P312", "property": "magnetic ordering temperature, exchange couplings and magnons", "method": {"name": "r²SCAN+U+rVV10 (U = 1 eV on V) fit to collinear orders' energies, with a classical Monte Carlo", "program": "The DFT code and UppASD 6.0.2", "known_error": "On oxides and fluorides with a U it was mostly too low, and came within a quarter of the measured ordering temperature for 7 of 9 in our first test but only 1 of 11 in a second, where it gave 0.1 to 2 times the measured one, and it was far too high for a ferromagnetic iodide."}, "notes": ["These values belong to the calculated collinear order, which may well not be the real one, and another order would have others.", "The couplings are from the energies of collinear orders, with the relaxed crystal held. 13 runs were made, in cells of up to 18 atoms. The k-meshes have 18 to 48 points.", "The Curie–Weiss temperature is much rougher than an ordering temperature, and can have the wrong sign where couplings compete.", "With the same couplings, quantum spins S would have mean-field and Curie–Weiss temperatures (S + 1)/S times as large as these classical ones.", "With a U the couplings and magnons may still be too strong. Classical spins order too low, which can hide that in the temperature.", "The remaining notes are on the crystal's structure and ground state.", "A partly filled 5f shell has several states in r²SCAN, and a calculation can end in one that is up to 0.1 eV per atom above the lowest, with another gap and another ranking of the magnetic orders. In our tests against measurement, r²SCAN bound uranium's fluorides and chlorides too strongly, by 0.06 to 0.24 eV per atom, and most at its highest valences.", "The ground state's moments on uranium are the spins alone, without the orbital moments that spin–orbit coupling brings. The real moments on uranium, and their order, may be quite different, or they may vanish.", "r²SCAN puts the filled 5f levels of uranium too high and the empty ones too low, so the real gap may be much wider than r²SCAN's, as it was by 1.5 to 2 eV in our tests of three dioxides.", "With spin–orbit coupling a gap in r²SCAN+U+rVV10 is usually too narrow, so it needn't be nearer the real one than the gap without.", "r²SCAN+U+rVV10 can choose the wrong magnetic order, or give one to a crystal that really has none."], "caution": "Some of these results are doubtful; see the notes after them.", "values": {"curie_temperature_K": null}, "structure": {"cell": {"a": 6.791, "c": 7.721}, "sites": [["Cs", "1a", 0, 0, 0], ["U", "1d", "1/3", "2/3", 0.5], ["V", "1f", "2/3", "1/3", 0.5], ["Cl", "6l", 0.3778, 0.0283, 0.307]], "relaxed_in": "r²SCAN+U+rVV10 (U = 1 eV on V)", "starting_structure": "a calculated one from the Alexandria database"}, "ground_state": {"method": "r²SCAN+U+rVV10", "program": "dft", "energy_above_hull_meV_per_atom": 101, "magnetic_order": "ferrimagnetic"}, "notes_on_the_results": {"notes": ["Because of the f moments of U, none of the figures below is given as a value.", "They are fitted to E = −Σ J e·e over pairs of unit vectors, so a positive J favours parallel spins. There are 6 couplings, out to 7.8 Å, which take in those of longer bonds. Of the couplings, 1 is too small to tell from none, and taken as none. The fit misses the energies by 0.00 meV per spin, where those energies span 0.55 meV per spin. The spins are U 3.0 and V 3.0 μB, by the orders' net moments. Spin–orbit coupling is left out, and the functional describes the f moments of U badly, so what follows may be far from the truth.", "The chief couplings in meV, each with the first atom's number of such neighbours and how their spins lie: U–V −0.18 (3 at 3.92 Å, opposed), 0.00 (3 at 7.84 Å, opposed); U–U +0.06 (6 at 6.79 Å, parallel); V–V +0.02 (6 at 6.79 Å, parallel), −0.01 (2 at 7.72 Å, parallel).", "All of one atom's couplings add up to: U +0.92, V +0.67 meV. In such a sum each counts as positive where it favours this order. In the model, parallel spins lie 0.54 meV per spin above this order, with the structure held.", "Cooled in UppASD, the model ends in another collinear order, 0.01 meV per spin below this order. That gain is 1.3% of the cooled state's energy. In that state the V–V pairs at 7.72 Å that are parallel in this order have a mean cosine of −1.00.", "In a classical Monte Carlo (UppASD) the cooled state orders at 1.7 K, against 3.2 K in mean field. That state isn't the collinear order that was calculated. In one direction its order has next to no stiffness, since its layers or chains are hardly coupled or since couplings cancel, and a lone layer or chain of such spins never quite orders. So the Monte Carlo's figure is only an estimate: the temperature at which the order spreads across the finite sample that was simulated, or across one of its layers. Whether and where the real crystal orders would depend on its anisotropy and on quantum fluctuations, which are left out. The Curie–Weiss temperature is −1.1 K for these classical spins."]}, "run_times": {"this_property": ["r²SCAN+U+rVV10 single point, 2 runs (9 atoms, 48 k-points, spin-polarised): 68 to 70 s each on 4 vCPUs (Intel Xeon).", "r²SCAN+U+rVV10 single point, 11 runs (18 atoms, spin-polarised): from 41 s (32 k-points) to 2.1 min (24 k-points) on 16 vCPUs (Intel Xeon), summing to 15 min.", "UppASD, classical Heisenberg Monte Carlo temperature scan with the model's ground state (2 spins and 13 couplings per cell, supercells of some thousands of spins): 54 s on 16 vCPUs (Intel Xeon).", "Together these used 4.3 vCPU-hours."]}}